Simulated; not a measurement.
{"title": "Cl• breaking the Si–Si back bond of (*Ge)(*Si)SiCl₂, on Si(100)-(2×1), with one Cl on each dimer atom (after 1 Cl₂)", "sort": "a radical's attack on a back bond", "process": "chemical etching, by neutral molecules or atoms in a vacuum, with no ions, light or solvent", "equation": "(*Ge)(*Si)SiCl₂ + Cl(g) → (*Ge)SiCl₃ + *Si•", "notation": "A star marks an atom that is bound to the rest of the solid, a dot a dangling bond, and (g) one molecule or atom in the gas.", "surface": "Si(100)-(2×1), with one Cl on each dimer atom. Ge took the place of one of the Si atoms that bind the reacting atom to the solid. The surface had already been through (*Ge)(*Si)(*SiCl)SiCl + Cl₂(g) → (*Ge)(*Si)SiCl₂ + *SiCl₂. Each earlier step gave the lowest such product that a search found, whatever its barrier.", "molecules": ["Cl, chlorine atom"], "series": [{"series": "A radical breaks one of a surface atom's bonds (the etchant: Cl; the surface: Si(100)-(2×1), with one Cl on each dimer atom; the site: 1; the atom's end groups: Cl₂; the atom's bonds to the solid: 2; the atom that the radical attacks: the reacting one; the earlier steps: 1 × Cl₂; the atom's replaced neighbours: 1 Ge; the kind of bond: one to the solid)", "what_changes": "the bond", "here": "to *Si (a back bond)"}, {"series": "A radical breaks one of a surface atom's bonds (the etchant: Cl; the surface: Si(100)-(2×1), with one Cl on each dimer atom; the site: 1; the atom's end groups: Cl₂; the atom's bonds to the solid: 2; the atom that the radical attacks: the reacting one; the earlier steps: 1 × Cl₂; the kind of bond: one to the solid)", "what_changes": "the atom's replaced neighbours, and where an atom has unlike bonds the one that breaks", "here": "1 Ge, bond to *Si (a back bond)"}, {"series": "A radical breaks one of a surface atom's bonds (the etchant: Cl; the surface: Si(100)-(2×1), with one Cl on each dimer atom; the site: 1; the atom's end groups at first: Cl; the atom that the radical attacks: the reacting one; the atom's replaced neighbours: 1 Ge; the kind of bond: one to the solid; the earlier steps' gas: Cl₂)", "what_changes": "the number of earlier steps on that atom, and where an atom has unlike bonds the one that breaks", "here": "1, (*Ge)(*Si)SiCl₂, bond to *Si (a back bond)"}, {"series": "A radical breaks one of a surface atom's bonds (the etchant: X; the surface: Si(100)-(2×1), with one X on each dimer atom; the site: 1; the bond: to *Si (a back bond); the atom's end groups: X₂; the atom's bonds to the solid: 2; the atom that the radical attacks: the reacting one; the earlier steps: 1 × X₂; the atom's replaced neighbours: 1 Ge)", "what_changes": "the halogen X", "here": "Cl"}], "method": {"slab": "The slab was cut from the bulk crystal, with 7 atomic layers and an H-capped back. The lowest 2 layers and their H are held. For this record DFT relaxed all but the 32 held atoms of the slab's 82 (GeSi₅₅H₁₆Cl₁₀), in a periodic cell of 10.87 by 10.87 Å at 90° (1.18 nm²) that is 25 Å high. The cell's sides and the held atoms' places were set beforehand, with our DFT code, another plane-wave PAW code.", "dft": "Plane-wave PAW DFT in VASP 6.6.1, with a cutoff of 500 eV, a 2×2 mesh of k-points shifted from Γ by 0.5 and 0.5 of a step, Gaussian smearing of 0.01 eV and a dipole correction. Each gas is one molecule in a box, at the same cutoff. The PAW datasets are VASP's Cl_h, Ge_GW, H_GW and Si, whose projectors are applied in real space on slabs. Structures were converged on r²SCAN+rVV10's own forces, to 0.03 eV/Å unless a doubt says otherwise, by our optimiser, in which a learned potential only chooses the next point. Each energy is then a single point from a fresh start, with its total moment held at a whole number. Where a closed shell on a slab had orbitals that polarise easily, or a narrow gap, a start with opposed moments was tried too, and a triplet if that won, if the gap was narrow or, in r²SCAN+rVV10, if one atom had filled and empty levels close together. A molecule with a small gap was tried at other total moments. Other methods began from r²SCAN+rVV10's moments, and on a slab kept an open shell's total. The lowest state is given, and that search can miss a lower one. The values in HSE06-D3(BJ), rev-vdW-DF2 and RPBE are such single points on r²SCAN+rVV10's structures, and not those methods' own minima or saddles. RPBE has no dispersion term, so can put a state that dispersion binds, as it does a large adsorbed molecule, far too high. Short launches in RPBE start each run, seed its spins, and print the charges of r²SCAN+rVV10's orbitals, which they then hold still. Their energies and forces, of which VASP can warn, aren't used. HSE06's exact exchange is on VASP's coarser grid (PRECFOCK = Fast), which by an estimate puts about 1% of such cases off by 0.02 to 0.05 eV, or over 10% of a small value.", "search": "Paths were searched with the potential PET-MAD (PET-MAD-S 1.6, learned from r²SCAN without spin), with D3(BJ) added. From 1 choice of reacting atoms it relaxed 80 poses with the bonds half made, tried to climb from 1 of them to saddles, and drove the bonds from 26 other starts, and found 0 paths. A path, or another reaction altogether, may exist. Beside those counts, a second search from 21 new starts, with another learned potential, offered DFT no further path. Paths that begin after some other reaction were refused. That was so for 26 of the first search's tries, so another reaction may come first. Products with no other broken bond were also sought from every side of the bond. In a further try DFT led the etchant to the bond along 4 open lines, which PET-MAD had helped to choose. On a line, one of the etchant's atoms was held near points 0.2 Å apart while the rest relaxed roughly, and was then let go. Saddles were sought freely from the humps of any line that ended as asked. Of 4 starts, 3 gave the step's new bonds with no other change, and 1 took the etchant to another atom or bond. On 1 line of the former, the saddle that was found led elsewhere. That gave no whole path that could be used.", "zero_point_terms": "They are harmonic, from the vibrations of 9 atoms at and around the reacting bonds, with all the others held. DFT's are from central differences of 0.03 Å, which soften the turning of an X–H, so that a free H₂'s or HF's reads up to about 200i cm⁻¹. "}, "known_errors": ["For five abstractions of H from silanes and germane by H or Br atoms in the gas, whose measured activation energies are 0.03 to 0.22 eV, r²SCAN+rVV10 and HSE06-D3(BJ) gave no barrier, and CCSD(T) on r²SCAN+rVV10's paths was 67% too low, so all missed our mark. The highest step of one atom's removal didn't predict the measured activation energies of eight whole etches of Si and SiO₂, and missed our mark. Three of those, all by halogens or their atoms, had a stage for which no path to a stable product was found, and the other five were off by 0.8 eV on average (about 80%). These checks, and any counts of repeated searches, are from calculations in our DFT code, another code. The quickest 26 of 28 steps that were searched afresh in both codes had the same sort of outcome, though in one a search found only a part of the path. Their r²SCAN+rVV10 barriers and other energies differed by a mean 0.018 eV (under 2%), and by at most 0.05 eV but for two reaction energies (0.13 and 0.28 eV), whose searches probably found different products. The other 2 weren't compared.", "In a random 44 steps with a whole barrier, a harder search from another seed moved that by a mean 0.04 eV (3%), and lowered no highest saddle by over 0.05 eV, but in two it found only a barrier 0.3 or 0.5 eV (5 or 48%) higher. Of eight with a partial or stray path, it lowered one by 1.05 eV (75% of those barriers' mean). Of 11 with no barrier, it gave a saddle in one. ", "Energies are electronic ones, extrapolated to no smearing, with no zero-point, thermal or entropy terms and no spin–orbit coupling. They hold for this slab and coverage, and the slab's size wasn't varied for this case.", "A surface that earlier steps prepared may not be in its lowest form. ", "So the lack of a path doesn't show that this step is hard."], "doubts": ["Semilocal DFT spreads an unpaired electron too widely, which usually lowers a radical's barriers, and can remove them.", "Spin–orbit coupling is left out. It lowers a free halogen atom more than a bound one, so energies from the gas are too low, slightly for Cl and most for I.", "Some of these results are doubtful; see the notes after them."], "reacting_bonds": {"mechanism_searched": "The radical binds to the reacting Si atom, and the bond parts. An attack on the bond's other atom is another step.", "where_the_product's_search_began": "directly", "bonds_to_form": ["Si49–Cl83"], "bonds_to_break": ["Si49–Si41"]}, "outcome": "No path for this step was found, so the barrier is unknown. The search ended thus: “The search with the potential found no path.” The product is the lowest that a separate search with the potential found, relaxed by DFT. That was the first search's, and a lower one was then found. One line along which DFT led the etchant did end with the step's bonds made and parted, though it gave no saddle that leads there. In r²SCAN+rVV10 its rough points rose by up to 0.32 eV, and its top lay at +0.02 eV from the reactants apart. So from that line's start the barrier is probably no higher than that rise.", "values": [{"quantity": "barrier", "definition": "No path was found.", "eV": null}, {"quantity": "reaction energy, with further reactions", "definition": "The energy of the surface after the step less that of the reactants apart. It's negative where the step releases energy. It isn't that of the equation as written, since other bonds have changed too (in the surface after the step, Si49–Cl73 and Si52–Cl82 parted).", "eV": {"r²SCAN+rVV10": -2.05, "HSE06-D3(BJ)": -1.99, "rev-vdW-DF2": -2.03, "RPBE": -1.48}}, {"quantity": "reaction energy to the lowest product found", "definition": "The same equation's energy, to the lowest product of a separate search over sites and conformers, which a learned potential proposed and DFT relaxed. No path to that product was calculated. This case's series take this value. Its route or site: directly. In it Si41 is bonded to Si50, Si34 and Si37; Si49 is bonded to Cl83, Cl73, Cl81 and Ge48; Cl83 is bonded to Si49.", "eV": {"r²SCAN+rVV10": -2.57, "HSE06-D3(BJ)": -2.54, "rev-vdW-DF2": -2.42, "RPBE": -1.82}, "agreement": "The slab's 3 methods with dispersion agree on the sign, and span 0.15 eV, or 6% of r²SCAN+rVV10's value. RPBE, without dispersion, has the same sign as r²SCAN+rVV10."}], "states": {"about": "All of these are r²SCAN+rVV10's, unless a key names another method. An atom's number is its place in the cell, and a bonded neighbour is any atom within about 1.3 times the sum of the covalent radii, which at a saddle can be a mere contact. Energies count from the surface before the step, with any arriving gas far away. An atom's moment is that within its Voronoi cell. A slab's gap and edges are those of the whole thin slab at its k-points, surface states and underside included, so they aren't the material's own. Those points omit Γ, so they can overstate even the slab's gap, and serve only to compare states. The dipole is the whole cell's, and is positive where its positive end is on top. Bader's charges are left out where their basins were doubtful, and on a slab with covalent bonds between like atoms, where their signs can mislead. Hirshfeld's are on another scale, and are usually several times smaller. ", "in_order": [{"state": "the surface before the step", "is": "a minimum", "lengths_Å": {"Si49–Si41": 2.39}, "bonded_neighbours_Å": {"Si41": "Si37 2.35, Si50 2.36, Si49 2.39, Si34 2.42", "Si49": "Cl81 2.08, Cl73 2.13, Si41 2.39, Ge48 2.48"}, "hirshfeld_charges_e": {"Si41": -0.02, "Si49": 0.21}, "gap_eV": {"r²SCAN+rVV10": 1.49, "HSE06-D3(BJ)": 1.93}, "band_edges_from_the_vacuum_eV": {"r²SCAN+rVV10": {"highest_filled": -6.11, "lowest_empty": -4.62}, "HSE06-D3(BJ)": {"highest_filled": -6.38, "lowest_empty": -4.45}}, "dipole_e_Å": -0.61}, {"state": "the arriving gas", "is": "an atom of Cl", "bonded_neighbours_Å": {"Cl83": "none"}, "hirshfeld_charges_e": {"Cl83": 0.0}, "moments_muB": {"molecule": 1.0, "Cl83": 1.0}}, {"state": "the surface after the step", "is": "a minimum", "energy_eV": -2.05, "lengths_Å": {"Si49–Cl83": 2.08, "Si49–Si41": 4.08}, "bonded_neighbours_Å": {"Si41": "Cl73 2.12, Si34 2.33, Si50 2.35, Si37 2.39", "Si49": "Cl81 2.04, Cl82 2.07, Cl83 2.08, Ge48 2.52", "Cl83": "Si49 2.08"}, "hirshfeld_charges_e": {"Si41": 0.09, "Si49": 0.23, "Cl83": -0.07}, "moments_muB": {"cell": 1.0, "Si52": 0.55}, "gap_eV": {"r²SCAN+rVV10": 1.03, "HSE06-D3(BJ)": 1.41}, "band_edges_from_the_vacuum_eV": {"r²SCAN+rVV10": {"highest_filled": -5.71, "lowest_empty": -4.68}, "HSE06-D3(BJ)": {"highest_filled": -6.0, "lowest_empty": -4.59}}, "dipole_e_Å": -0.64, "other_bonds_since_the_reactants": "Si41–Cl73 and Si49–Cl82 formed, and Si49–Cl73 and Si52–Cl82 parted"}]}, "structures": {"about": "Positions in Å of the reacting groups and the atoms that hold them, with the vacuum along +z. The minima and saddles are r²SCAN+rVV10's. The slab is periodic in its plane, so two bonded atoms may be printed a cell apart.", "the surface before the step": "Si34 2.76 8.13 12.50; Si37 5.42 5.39 12.25; Si41 4.21 6.69 13.79; Ge48 1.34 4.17 13.87; Si49 2.60 5.76 15.29; Si50 6.04 7.61 14.96; Cl73 2.50 7.78 15.96; Cl81 1.95 5.03 17.13; Cl82 4.69 4.08 16.32", "the surface after the step": "Si34 2.75 8.28 12.26; Si37 5.32 5.41 12.35; Si41 4.15 7.04 13.66; Ge48 1.48 3.89 14.07; Si49 2.58 4.35 16.30; Si50 6.00 7.72 14.94; Cl73 2.54 6.87 15.02; Cl81 1.13 5.26 17.42; Cl82 2.81 2.52 17.23; Cl83 4.40 5.19 16.86"}, "notes_on_the_results": {"doubts": ["The layer is crowded, with a Cl of the reacting atom 3.01 Å from another atom's, and the energies include that strain or its relief.", "By the surface after the step, Si49–Cl73 and Si52–Cl82 parted too. The equation doesn't show that, and the energies include it."]}, "run_times": ["search for the lowest product with the learned potential PET-MAD and D3(BJ), 2 runs (82 to 83 atoms): 210 to 339 s each on 16 vCPUs (AMD EPYC).", "relaxations with the learned potential PET-MAD and D3(BJ) (82 atoms): 111 s on 8 vCPUs (AMD EPYC).", "search for the step's paths with the learned potential PET-MAD and D3(BJ), 2 runs (83 atoms): 1,130 to 1,455 s each on 16 vCPUs (AMD EPYC, Intel Xeon).", "starts for a second search with the learned potential PET-MAD and D3(BJ), 2 runs (83 atoms): 198 to 214 s each on 8 vCPUs (AMD EPYC).", "searches for saddles and their ends with a learned potential, and not DFT, 2 runs (83 atoms): 119 to 170 s each on one shared H100.", "single points on a second search's paths with the learned potential PET-MAD and D3(BJ) (83 atoms): 39 s on 4 vCPUs (AMD EPYC).", "single points of a molecule or a capped cluster in HSE06-D3(BJ), ωB97M-V, r²SCAN+rVV10, in a triple-zeta basis, in PySCF, 4 runs (27 to 28 atoms): 315 to 2,057 s each on 16 vCPUs (AMD EPYC, Intel Xeon).", "single points of a molecule or a capped cluster in HSE06-D3(BJ), ωB97M-V, r²SCAN+rVV10, in a triple-zeta basis, in PySCF (1 atoms): 7 s on 8 vCPUs (AMD EPYC).", "search for open lines to the bond with the learned potential PET-MAD and D3(BJ) (83 atoms): 749 s on 16 vCPUs (AMD EPYC).", "search for an intact product with the learned potential PET-MAD and D3(BJ) (83 atoms): 368 s on 16 vCPUs (AMD EPYC)."]}